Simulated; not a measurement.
{"guest": "Zn", "face": "γ-TiAl(110)", "about": "Zn in place of Al, from the face inwards. That bears on whether it gathers at the face of a growing film of TiAl, or is buried in it. The face was cut from the crystal with a = 2.81, c = 4.06 Å, with Al outermost. Its indices are those of the usual four-atom cell, whose a is √2 times that one. In r²SCAN+rVV10 a thinner clean slab has a lower magnetic state, which isn't used.", "method": "Plane-wave PAW DFT in VASP 6.6.1, with its usual datasets at 450 eV. rev-vdW-DF2 made the structures, from the proposals of the learned potential PET-MAD. RPBE, BEEF-vdW and r²SCAN+rVV10 are single points on those, with all lengths scaled to each one's own lattice. The face is an ideal one, in a small cell with no other defect, and energies are electronic unless they say otherwise. The slab is Al30Ti24, 11.2 Å thick with its lowest 18 atoms held, in a cell of 0.68 nm² by 24.7 Å. Its k-mesh is 3×3 for structures and 4×4 shifted for energies, which are extrapolated from a Gaussian smearing of 0.2 eV, and have a dipole correction. The slab's runs have no spin, and each state was tested for a magnet from one start in rev-vdW-DF2. Against rev-vdW-DF2's, lengths are +1.2% in RPBE, +0.4% in BEEF-vdW, +0.0% in r²SCAN+rVV10. The guest is counted from solid Zn, and the atom that it replaces from solid Al, which needn't be in equilibrium with this compound.", "search": "One Al atom was replaced in each of 3 of its planes. At each site, PET-MAD relaxed 32 starts up to 1.5 Å off the site, and DFT the lowest one or two that stayed within 2.4 Å of it and left the other atoms on theirs. Any structure in which whole planes of the film had slid was set aside, even if lower, since these values are for the unfaulted film. The guest may be lower between the atoms, on top of the face, or where a neighbour has filled the site, none of which is sought here, and nor is any barrier.", "known_errors": ["Our check against measurements, mostly quoted ones, had only lone atoms in pure metals, with no halogen and only two on a lattice site. It added the interstitials' zero-point energies. For the deepest H's energy against the enthalpy of solution in the bulk, in 14 cases (H), rev-vdW-DF2 was off by a mean 0.11 eV (24% of their mean size), and by 21% in the changes between them, which met our mark. The first figure is 42% in RPBE, 52% in BEEF-vdW and 23% in r²SCAN+rVV10. For the face's state against the deepest, beside the enthalpy of segregation, in 15 cases (C, S, Si and H), rev-vdW-DF2 was off by a mean 0.29 eV (23% of their mean size), and by 56% in the changes between them, which missed our mark. The first figure is 25% in RPBE, 25% in BEEF-vdW and 30% in r²SCAN+rVV10. Those on a lattice site were off by 0.70 eV (50%) and 0.75 eV (79%), against measurements that we had marked beforehand as weak.", "In random samples, the differences between a case's states and tops moved by a mean 0.01 eV (1% of their mean size) and at most 0.10 eV, in 174 cases, with two more k-points each way in rev-vdW-DF2. Lone atoms' formation energies then moved by a mean 0.01 eV (1% of their mean size) and at most 0.14 eV, in 171 cases. The Bader charges' grid wasn't tested.", "Our DFT code, a second code with its own datasets, differed on the energies between states and tops by a mean 0.02 eV (1% of their mean size) and at most 0.14 eV, in 122 cases, and in r²SCAN+rVV10 by a mean 0.02 eV (1% of their mean size) and at most 0.15 eV, in 122 cases. It didn't repeat the formation energies.", "On lattice sites, a larger slab moved those differences in rev-vdW-DF2 by a mean 0.11 eV (13% of their mean size) and at most 0.53 eV, in 18 cases, and the formation energies by a mean 0.09 eV (5% of their mean size) and at most 0.59 eV, in 20 cases.", "Between the atoms, a larger slab moved those differences in rev-vdW-DF2 by a mean 0.08 eV (4% of their mean size) and at most 0.37 eV, in 9 cases, and the formation energies by a mean 0.05 eV (4% of their mean size) and at most 0.20 eV, in 9 cases.", "With three times the starts, on the same potential, 1 of 119 states and 1 of 15 tops were new or over 0.05 eV lower."], "sites": [{"site_under_the_outermost_atoms_Å": 0.0, "the_guest_lies": "in the site", "formation_energy_eV": {"rev-vdW-DF2": 0.23, "RPBE": 0.16, "BEEF-vdW": 0.15, "r²SCAN+rVV10": 0.31, "range": "0.16 eV, 75% of their mean size", "signs": "agree"}, "energy_over_that_at_5.5_Å_eV": {"rev-vdW-DF2": -0.17, "RPBE": -0.28, "BEEF-vdW": -0.32, "r²SCAN+rVV10": -0.14, "range": "0.18 eV, 79% of their mean size", "signs": "agree"}, "in_rev-vdW-DF2": {"move_off_the_site_Å": 0.0, "height_over_the_clean_face's_outermost_atoms_Å": 0.0, "nearest_neighbours_Å": {"Al": [2.75, 2.82, 2.82], "Ti": [2.8, 2.8, 2.8, 2.8]}, "bader_charge_e": -0.56, "largest_move_of_a_film_atom_Å": 0.03, "it_and_its_neighbours_Å": "Zn 0.00 0.00 0.00; Al 0.00 0.00 -2.76; Ti -1.45 -2.00 -1.32; Ti 1.45 2.00 -1.32; Ti -2.38 0.68 -1.31; Ti 2.38 -0.68 -1.31; Al 0.92 -2.66 -0.01; Al -0.92 2.66 0.00"}}, {"site_under_the_outermost_atoms_Å": 2.7, "the_guest_lies": "in the site", "formation_energy_eV": {"rev-vdW-DF2": 0.38, "RPBE": 0.42, "BEEF-vdW": 0.45, "r²SCAN+rVV10": 0.44, "range": "0.07 eV, 17% of their mean size", "signs": "agree"}, "energy_over_that_at_5.5_Å_eV": {"rev-vdW-DF2": -0.01, "RPBE": -0.01, "BEEF-vdW": -0.01, "r²SCAN+rVV10": -0.01, "range": "0.00 eV, of values near zero", "signs": "too near zero to tell"}, "in_rev-vdW-DF2": {"move_off_the_site_Å": 0.03, "height_over_the_clean_face's_outermost_atoms_Å": -2.76, "nearest_neighbours_Å": {"Al": [2.73, 2.77, 2.79, 2.79], "Ti": [2.84, 2.84, 2.84, 2.84, 2.86, 2.86, 2.86, 2.86]}, "bader_charge_e": -1.01, "largest_move_of_a_film_atom_Å": 0.03, "it_and_its_neighbours_Å": "Zn 0.00 0.00 -2.76; Al 0.00 0.00 -0.03; Al 0.00 0.00 -5.53; Al 0.91 -2.64 -2.74; Al -0.91 2.64 -2.74; Ti 1.46 1.99 -4.16; Ti -1.46 -1.99 -4.16; Ti 2.38 -0.66 -4.16; Ti -2.38 0.66 -4.16; Ti -1.47 -1.99 -1.32; Ti 2.38 -0.66 -1.32; Ti -2.38 0.66 -1.32; Ti 1.47 1.99 -1.32"}}, {"site_under_the_outermost_atoms_Å": 5.5, "the_guest_lies": "in the site", "formation_energy_eV": {"rev-vdW-DF2": 0.39, "RPBE": 0.44, "BEEF-vdW": 0.47, "r²SCAN+rVV10": 0.45, "range": "0.08 eV, 18% of their mean size", "signs": "agree"}, "in_rev-vdW-DF2": {"move_off_the_site_Å": 0.01, "height_over_the_clean_face's_outermost_atoms_Å": -5.55, "nearest_neighbours_Å": {"Al": [2.79, 2.8, 2.8, 2.8], "Ti": [2.83, 2.83, 2.83, 2.83, 2.83, 2.83, 2.83, 2.83]}, "bader_charge_e": -1.02, "largest_move_of_a_film_atom_Å": 0.02, "it_and_its_neighbours_Å": "Zn 0.00 0.00 -5.55; Al 0.00 0.00 -2.76; Al 0.91 -2.64 -5.55; Al -0.91 2.64 -5.55; Al 0.00 0.00 -8.35; Ti 1.46 1.99 -6.93; Ti -1.46 -1.99 -4.16; Ti -1.46 -1.99 -6.93; Ti 1.46 1.99 -4.16; Ti -2.38 0.66 -6.93; Ti 2.38 -0.66 -6.93; Ti 2.38 -0.66 -4.16; Ti -2.38 0.66 -4.16"}}], "run_times": ["rev-vdW-DF2 single points on a crystal at several volumes in VASP, 3 runs (1 to 2 atoms): 267 to 471 s each on 16 vCPUs (AMD EPYC, Intel Xeon).", "RPBE single points on a crystal at several volumes in VASP, 3 runs (1 to 2 atoms): 19 to 47 s each on 16 vCPUs (AMD EPYC).", "BEEF-vdW single points on a crystal at several volumes in VASP, 3 runs (1 to 2 atoms): 256 to 347 s each on 16 vCPUs (AMD EPYC, Intel Xeon).", "r²SCAN+rVV10 single points on a crystal at several volumes in VASP, 3 runs (1 to 2 atoms): 100 to 166 s each on 16 vCPUs (AMD EPYC).", "a search with the learned potential PET-MAD, 4 runs (54 atoms): 42 to 56 s each on 16 vCPUs (AMD EPYC).", "rev-vdW-DF2 relaxation of a slab in VASP, with the learned potential PET-MAD choosing the steps, 5 runs (54 atoms): 562 to 1,780 s each on 16 vCPUs (AMD EPYC, Intel Xeon).", "rev-vdW-DF2 single point on a slab in VASP, with Bader's charges by critic2, 4 runs (54 atoms): 630 to 869 s each on 16 vCPUs (AMD EPYC).", "RPBE, BEEF-vdW and r²SCAN+rVV10 single points on a slab in VASP, 4 runs (54 atoms): 3,269 to 6,371 s each on 16 vCPUs (AMD EPYC, Intel Xeon).", "rev-vdW-DF2 test for spin in VASP, 4 runs (54 atoms): 1,122 to 3,622 s each on 16 vCPUs (AMD EPYC)."]}